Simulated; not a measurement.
{"material": "amorphous Ta₅₉La₄₁ oxide", "nominal_atomic_percent": {"La": 13.27, "O": 67.64, "Ta": 19.09}, "how_its_cells_were_made": "The learned potential PET-MAD-S 1.6 cooled 6 melts of about 99 atoms (starting temperature 4400 to 4500 K) at 97 to 99 K/ps, with its pressure corrected to DFT's, to 45% of their starting temperature, and then to 300 K in a few ps. VASP, in r²SCAN+rVV10 without spin, then relaxed each glass's atoms and volume at 0 K. Springs kept the hot anions from pairing. So fast a quench leaves more disorder than a real glass has, and the composition may really crystallise or unmix.", "cell": "Number 6 of 6. One cell's values scatter about the glass's.", "atoms_in_the_cell": {"La": 14, "O": 66, "Ta": 18}, "structure": {"method": "A learned potential's quench, last relaxed in r²SCAN+rVV10 by our DFT code.", "cubic_cell_side_angstrom": 11.191, "positions_angstrom": {"La": [[1.24, 6.55, 10.25], [9.68, 5.66, 7.62], [6.15, 7.64, 7.52], [3.13, 7.94, 5.23], [6.17, 0.47, 9.89], [8.97, 8.7, 5.09], [8.78, 1.23, 7.13], [6.64, 10.34, 2.41], [1.57, 10.96, 10.59], [3.36, 1.76, 7.73], [8.53, 3.81, 4.45], [7.07, 3.54, 1.09], [2.82, 0.09, 3.54], [3.38, 4.9, 3.05]], "O": [[10.97, 1.49, 10.48], [2.58, 8.8, 2.8], [3.59, 1.46, 10.14], [11.1, 1.46, 6.92], [8.63, 10.59, 3.63], [6.63, 2.27, 8.34], [6.02, 3.7, 5.4], [5.1, 9.15, 5.81], [2.22, 5.75, 5.54], [1.83, 11.04, 8.28], [10.29, 7.47, 9.42], [1.09, 5.88, 7.99], [8.56, 11.08, 9.14], [3.54, 6.67, 0.74], [8.46, 2.12, 10.86], [5.57, 1.43, 0.9], [7.99, 5.64, 2.82], [10.36, 9.96, 10.56], [7.5, 10.13, 6.58], [4.55, 6.95, 3.68], [8.48, 7.21, 0.56], [3.95, 6.72, 7.12], [9.36, 4.49, 0.73], [7.43, 8.61, 9.58], [1.36, 6.79, 3.46], [10.53, 10.59, 5.28], [3.17, 5.29, 9.41], [5.33, 6.89, 9.75], [5.16, 11.02, 7.9], [4.63, 1.45, 5.92], [1.44, 3.82, 4.11], [0.83, 1.34, 3.67], [7.14, 2.31, 3.14], [5.67, 4.76, 2.97], [2.47, 1.07, 1.28], [7.0, 6.37, 5.45], [4.31, 10.27, 1.91], [5.35, 0.11, 4.11], [5.71, 8.43, 0.96], [10.76, 4.16, 5.83], [10.05, 7.8, 2.9], [7.14, 8.19, 3.39], [6.27, 5.72, 0.49], [7.09, 1.25, 5.57], [3.37, 4.05, 0.87], [10.6, 9.83, 7.73], [1.86, 9.77, 5.61], [10.53, 6.79, 5.6], [7.67, 10.73, 0.38], [1.59, 8.7, 0.55], [10.4, 5.06, 3.25], [8.67, 7.9, 7.43], [0.64, 4.33, 10.72], [3.64, 9.6, 10.59], [8.27, 3.66, 6.69], [4.46, 4.01, 7.55], [9.76, 3.75, 8.95], [1.97, 3.47, 6.8], [0.28, 10.04, 2.77], [0.13, 6.68, 1.11], [9.93, 1.96, 4.62], [4.13, 2.41, 3.12], [9.87, 0.76, 1.66], [5.28, 3.6, 10.61], [7.01, 5.42, 8.18], [2.01, 1.08, 5.79]], "Ta": [[3.85, 2.16, 0.67], [5.63, 2.15, 4.32], [10.31, 3.32, 10.6], [6.38, 6.49, 3.71], [3.67, 8.76, 1.02], [0.75, 8.25, 2.28], [2.76, 5.19, 7.38], [0.71, 2.49, 5.31], [10.29, 0.31, 3.49], [0.4, 5.54, 4.69], [6.75, 7.46, 10.98], [9.36, 8.99, 8.9], [5.83, 10.91, 6.12], [4.49, 5.32, 10.78], [9.3, 0.33, 11.04], [6.42, 3.85, 7.37], [0.78, 10.85, 6.7], [9.57, 6.21, 1.81]]}}, "density": {"method": "The volume that VASP's r²SCAN+rVV10 gave after the learned potential's quench.", "known_error": "It was 4% from the measured density (root mean square) in 45 oxide glasses and dense films.", "g_per_cm3": 7.41}, "thermal_conductivity": {"method": "Calculated by the harmonic theory of Allen and Feldman, in r²SCAN+rVV10 without spin, by our plane-wave PAW DFT code. That relaxed the cell's atoms again at its volume, to 0.003 eV/Å, and found its force constants by perturbation theory, at 500 eV and Γ. They were interpolated to 4×4×4 wavevectors, with the long-ranged forces of the Born charges. A mode's diffusivity sums its couplings to the others by the heat flux, and we gave that sum's delta function a Gaussian's standard deviation of 1 meV, which is four spacings of the lower half of the modes. The modes have Bose–Einstein statistics, and the structure is frozen at every temperature. Anharmonicity, the long free paths of sound waves, any electrons' heat and a film's interfaces are left out.", "known_error": "It usually reads low, and it failed its check on films. For about 55 bulk oxide glasses at room temperature, it gave a median 0.8 of the measured value, and 0.65 to 1.1 for eight in ten. About a quarter of those were measured as diffusivities, which we multiplied by our own heat capacities. For 19 oxide and nitride films the median was 0.8 too, but that range was 0.5 to 1.6, and it predicted the changes between one laboratory's films no better than assuming none. In–Zn and In–Ga–Zn oxides read 0.45 to 0.75, and no oxide of Hf or Zr could be checked. Other temperatures are nearly unchecked, and the cold values can be much lower still, as Si₃N₄'s was at 100 K.", "cautions": ["Some of these results are doubtful; see the notes after them."], "at_300_k_w_per_m_k": 0.714, "along_x_y_and_z_at_300_k_w_per_m_k": [0.725, 0.737, 0.68], "by_temperature_w_per_m_k": {"100 K": 0.387, "150 K": 0.511, "200 K": 0.602, "250 K": 0.667, "300 K": 0.714, "400 K": 0.772, "500 K": 0.805, "600 K": 0.825}, "notes_on_the_results": {"cautions": ["In this cell, some interpolated modes away from Γ are imaginary, and are left out."]}}, "dielectric_response": {"method": "Perturbation theory in r²SCAN+rVV10 by our DFT code, on a shifted 2×2×2 mesh, with the ions' part from the harmonic modes at Γ. One soft mode can dominate that part in a cell.", "known_error": "These weren't themselves checked against measurements. In 356 oxide cells both constants were a median 2% above those of a method in VASP, whose static constant erred by about 25% against measured oxides. That one was 1.6 to 1.8 times too high for five of nine films with much La or Zr, and only 0.4 to 0.6 of the four highest measured constants, those of Nb₂O₅, SrTa₂O₆, LaLuO₃ and a bismuth borate.", "electronic_dielectric_constant": 4.33, "static_dielectric_constant": 23.4, "mean_born_charges_e": {"La": 4.36, "O": -2.53, "Ta": 5.88}}, "run_times": ["r²SCAN+rVV10 relaxation, perturbation theory with a field and Allen–Feldman sums in our DFT code (98 atoms): 588 s on 16 vCPUs (AMD EPYC)."]}